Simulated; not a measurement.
{"formula": "Sc2ZnIn3", "space_group": "Fmmm", "property": "electric field gradients and quadrupole couplings", "method": {"name": "r²SCAN", "program": "dft", "known_error": "In our tests on 74 crystals, 83 quadrupole couplings of various elements lay typically 10% from the measured ones, and within 25% four times in five, though small ones can be far off."}, "notes": ["The gradients are for atoms at rest. Vzz is the tensor's principal value of largest size. A coupling is the size of eQVzz/h, for the isotope's tabulated quadrupole moment Q (Stone, IAEA, INDC(NDS)-0833, 2021). A site's number counts its element's sites in the structure's order.", "Spin–orbit coupling is left out, which can move the gradients at and beside In. In our tests it moved some heavy elements' by next to nothing, and Bi's in Bi₂Se₃ by over half."], "caution": "Some of these results are doubtful; see the notes after them.", "structure": {"cell": {"a": 6.644, "b": 9.416, "c": 16.302}, "sites": [["Sc", "8f", 0.25, 0.25, 0.25], ["Sc", "8g", 0.2503, 0, 0], ["Zn", "8i", 0, 0, 0.3331], ["In", "8i", 0, 0, 0.1724], ["In", "16m", 0, 0.2419, 0.4137]], "relaxed_in": "r²SCAN", "starting_structure": "a guess, made by putting other elements into a known structure and scaling its cell"}, "values": {"sites": {"Sc1": {"Vzz_1e21_V_per_m2": -3.13, "asymmetry": 0.04, "isotope": "45Sc", "quadrupole_coupling_size_MHz": 16.6, "highest_NQR_line_MHz": 3.56}, "Sc2": {"Vzz_1e21_V_per_m2": -3.12, "asymmetry": 0.02, "isotope": "45Sc", "quadrupole_coupling_size_MHz": 16.6, "highest_NQR_line_MHz": 3.56}, "Zn": {"Vzz_1e21_V_per_m2": 3.41, "asymmetry": 0.02, "isotope": "67Zn", "quadrupole_coupling_size_MHz": 10.1, "highest_NQR_line_MHz": 3.02}, "In1": {"Vzz_1e21_V_per_m2": 6.46, "asymmetry": 0.42, "Vzz_axis": "along a", "isotope": "115In", "quadrupole_coupling_size_MHz": 121, "highest_NQR_line_MHz": 19.8}, "In2": {"Vzz_1e21_V_per_m2": 6.99, "asymmetry": 0.39, "Vzz_axis": "along a", "isotope": "115In", "quadrupole_coupling_size_MHz": 130, "highest_NQR_line_MHz": 21.5}}}, "ground_state": {"method": "r²SCAN", "program": "dft", "energy_above_hull_meV_per_atom": 62, "magnetic_order": "none"}, "notes_on_the_results": {"notes": ["By Löwdin's projections, In1's p orbital along the axis of Vzz holds 0.95 electrons, and the two across it 0.89 each on average; In2's p orbital along the axis of Vzz holds 0.78 electrons, and the two across it 0.90 each on average. These counts move charge from anions to cations, so they compare only between sites with like neighbours, and to about 0.03 electron. In our tests an imbalance of under 0.2 electron followed the gradient poorly.", "At Sc1, Sc2 and Zn, a coarser mesh of k-points may change the gradient by up to a quarter, or by 0.04 × 10²¹ V/m² where it is small."]}, "run_times": {"this_property": ["r²SCAN single point with electric field gradients, 2 runs (12 atoms): 8 s (351 k-points) and 19 s (768 k-points) on 16 vCPUs (AMD EPYC).", "r²SCAN single point (12 atoms, 351 k-points): 18 s on 16 vCPUs (AMD EPYC).", "Together these used 12 vCPU-minutes."]}}